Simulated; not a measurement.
{"formula": "C8H15N3O3S", "space_group": "P-1", "property": "orbital make-up of the electronic states", "method": {"name": "r²SCAN+rVV10, with Löwdin's projections of the states", "program": "our DFT code", "known_error": "In our tests on 61 crystals, our DFT code and VASP agreed within 0.05 eV on a centre and 1 point on a share nine times in ten, but another choice of orbitals often changes a share by 10 to 60% of itself, and typically moves a centre by 0.1 eV, or by 0.3 for an early metal's d and 0.7 for a metal's p."}, "notes": ["Our DFT code projects the states on free atoms' orbitals, made orthogonal by Löwdin's method, and our own script averages over energy, so counts and shares are approximate.", "A shell's centre is the mean energy of the middle 80% of its filled states, over all its element's atoms, and its marks are the means around their 10% and 90% points. Its count includes its share of the bonds, so a formally empty shell has one too.", "Energies are from the valence-band top, and states are counted down to −12 eV. A shell may have gaps between its marks, so its centre is a mean and needn't be a level. Weight in a distant band can pull a mark far out, and the centre too.", "The shares of the highest filled and the lowest empty state are means over any states that are degenerate with them. Those within 0.3 eV can differ, since a flatter band nearby can outweigh that state.", "The rest of the states lies in shells that aren't named, such as most elements' outer s, or in no orbital, as between the atoms.", "The remaining notes are on the crystal's structure and ground state.", "In a crystal of molecules, the gap in r²SCAN+rVV10 was typically 35 to 45% narrower than by G₀W₀ in our tests."], "caution": "Some of these results are doubtful; see the notes after them.", "values": {"filled_shells": {"C 2p": {"electrons_per_atom": 2.9, "centre_eV": -4.98, "lower_mark_eV": -8.8, "upper_mark_eV": -2.3}, "H 1s": {"electrons_per_atom": 0.7, "centre_eV": -5.51, "lower_mark_eV": -10.2, "upper_mark_eV": -2.6}, "O 2p": {"electrons_per_atom": 4.5, "centre_eV": -3.7, "lower_mark_eV": -8.9, "upper_mark_eV": -1.1}, "N 2p": {"electrons_per_atom": 3.1, "centre_eV": -6.91, "lower_mark_eV": -10.4, "upper_mark_eV": -1.9}, "S 3p": {"electrons_per_atom": 3.8, "centre_eV": -3.9, "lower_mark_eV": -7.9, "upper_mark_eV": -1.6}}, "shares_within_0.3_eV_of_the_valence_band_top_percent": {"C 2p": 51, "N 2p": 29, "S 3p": 11, "H 1s": 7, "O 2p": 1, "the rest": 1}, "shares_within_0.3_eV_of_the_conduction_band_bottom_percent": {"O 2p": 51, "N 2p": 36, "C 2p": 4, "H 1s": 2, "S 3p": 1, "the rest": 6}, "shares_of_the_highest_filled_state_percent": {"C 2p": 48, "N 2p": 34, "S 3p": 10, "H 1s": 6, "O 2p": 2, "the rest": 1}, "shares_of_the_lowest_empty_state_percent": {"O 2p": 52, "N 2p": 36, "H 1s": 3, "C 2p": 3, "the rest": 6}}, "structure": {"cell": {"a": 7.373, "b": 8.686, "c": 8.971, "alpha": 72.6, "beta": 85.48, "gamma": 76.1}, "sites": [["C", "2i", 0.0064, 0.0398, 0.2578], ["C", "2i", 0.0067, 0.821, 0.6734], ["C", "2i", 0.1096, 0.7967, 0.154], ["C", "2i", 0.1356, 0.0061, 0.7909], ["C", "2i", 0.1442, 0.3474, 0.4392], ["C", "2i", 0.1788, 0.2079, 0.363], ["C", "2i", 0.3207, 0.3844, 0.4835], ["C", "2i", 0.3384, 0.931, 0.7866], ["H", "2i", 0.09, 0.8431, 0.5653], ["H", "2i", 0.0612, 0.4588, 0.3587], ["H", "2i", 0.085, 0.7066, 0.7537], ["H", "2i", 0.0559, 0.3161, 0.5428], ["H", "2i", 0.1213, 0.6123, 0.0548], ["H", "2i", 0.1703, 0.1916, 0.8861], ["H", "2i", 0.2605, 0.2395, 0.255], ["H", "2i", 0.262, 0.0941, 0.4411], ["H", "2i", 0.336, 0.6224, 0.1165], ["H", "2i", 0.2875, 0.488, 0.5341], ["H", "2i", 0.3606, 0.8116, 0.7636], ["H", "2i", 0.4048, 0.9121, 0.8973], ["H", "2i", 0.409, 0.0119, 0.6955], ["H", "2i", 0.4108, 0.4169, 0.3819], ["H", "2i", 0.4019, 0.2781, 0.5703], ["O", "2i", 0.1579, 0.4316, 0.9367], ["O", "2i", 0.3943, 0.2479, 0.8899], ["O", "2i", 0.4214, 0.4996, 0.8571], ["N", "2i", 0.0752, 0.1414, 0.8492], ["N", "2i", 0.195, 0.6693, 0.104], ["N", "2i", 0.3249, 0.3939, 0.8944], ["S", "2i", 0.2209, 0.9102, 0.2302]], "relaxed_in": "r²SCAN+rVV10", "starting_structure": "a measured one from the Crystallography Open Database"}, "ground_state": {"method": "r²SCAN+rVV10", "program": "our DFT code", "energy_above_hull_meV_per_atom": 269, "magnetic_order": "none"}, "notes_on_the_results": {"notes": ["What a shell has below the lowest energy that is counted, as in the 2s bands of N, O and F, is left out, so its count can be short. That limit may run through a band here, so the marks and centres of H 1s and N 2p may depend on it.", "The remaining notes are on the crystal's structure and ground state.", "Its volume ends 8% smaller than in the measured structure from which it began. The calculation leaves out thermal and zero-point expansion."]}, "run_times": {"this_property": ["Our DFT code, r²SCAN+rVV10 single point with density of states (60 atoms, 36 k-points, 392-point k-mesh for the density of states): 2.6 min on 16 vCPUs (Intel Xeon)."]}}